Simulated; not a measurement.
{"formula": "Mn15Si26", "space_group": "I-42d", "property": "relaxed structure and ground state", "method": {"name": "rev-vdW-DF2", "program": "VASP 6.6.1", "in_general": "The crystal is relaxed with density functional theory in VASP, a plane-wave PAW code, using rev-vdW-DF2, a nonlocal van der Waals functional, with spin. DFT starts from a learned potential's guess (PET-MAD or PET-OMat) where that lies near the starting structure, and from the starting structure too where the guess goes far. A few collinear magnetic orders are tried wherever a moment survives, and the relaxation keeps the starting symmetry unless such an order lowers it. All this is at 0 K, for perfectly ordered crystals, without zero-point energy, spin–orbit coupling or a Hubbard U. VASP gives the energies, forces and stresses, and our own optimiser moves the atoms and the cell, with the stress corrected for the finite cutoff."}, "structure": {"cell": {"a": 5.477, "c": 64.97}, "sites": [["Mn", "4a", 0, 0, 0], ["Mn", "8c", 0, 0, 0.0662], ["Mn", "8c", 0, 0, 0.1336], ["Mn", "8c", 0, 0, 0.1988], ["Mn", "8c", 0, 0, 0.2673], ["Mn", "8c", 0, 0, 0.3318], ["Mn", "8c", 0, 0, 0.4011], ["Mn", "8c", 0, 0, 0.4652], ["Si", "8d", 0.346, 0.25, 0.125], ["Si", "16e", 0.1549, 0.6975, 0.2197], ["Si", "16e", 0.1541, 0.2123, 0.8955], ["Si", "16e", 0.1539, 0.7303, 0.4896], ["Si", "16e", 0.1635, 0.1687, 0.4329], ["Si", "16e", 0.1569, 0.1856, 0.1647], ["Si", "16e", 0.1597, 0.6761, 0.9512]], "relaxed_in": "rev-vdW-DF2", "starting_structure": "a measured one from the Crystallography Open Database", "before_relaxation": {"space_group": "I-42d", "cell": {"a": 5.531, "c": 65.311}, "sites": [["Mn", "4a", 0, 0, 0], ["Mn", "8c", 0, 0, 0.0653], ["Mn", "8c", 0, 0, 0.133], ["Mn", "8c", 0, 0, 0.1996], ["Mn", "8c", 0, 0, 0.2669], ["Mn", "8c", 0, 0, 0.3326], ["Mn", "8c", 0, 0, 0.4013], ["Mn", "8c", 0, 0, 0.4644], ["Si", "8d", 0.3479, 0.25, 0.125], ["Si", "16e", 0.1485, 0.6811, 0.2189], ["Si", "16e", 0.1523, 0.2256, 0.8937], ["Si", "16e", 0.1555, 0.7161, 0.4881], ["Si", "16e", 0.1566, 0.1657, 0.432], ["Si", "16e", 0.1591, 0.1878, 0.1652], ["Si", "16e", 0.1642, 0.6833, 0.952]]}}, "values": {"volume_Å3_per_atom": 11.88, "density_g_per_cm3": 5.3, "formation_energy_eV_per_atom": -0.423, "band_gap_eV": 0.0, "magnetic_order": "none"}, "measured": ["The calculation began from the structure of COD 2310427 (Knott et al., Acta Crystallographica, 1967)."], "notes_on_the_results": {"notes": ["Relaxed Mn₁₅Si₂₆: space group I-42d, 82 atoms in the primitive cell, 11.88 Å³ per atom, 5.30 g/cm³", "Neighbours: Mn1, Mn3, Mn5, Mn7 and Mn8 have 8 Si at 2.29 to 2.53 Å and 4 Mn at 2.94 to 2.96 Å. Mn2 has 10 Si (4 at 2.28 to 2.29 and 6 at 2.59 to 2.87 Å) and 4 Mn (2 at 2.91 and 2 at 2.92 Å). Mn4 and Mn6 have 8 Si at 2.27 to 2.59 Å and 4 Mn at 2.91 to 2.96 Å. Si1 has 4 Mn (2 at 2.34 and 2 at 2.40 Å) and 6 Si (2 at 2.69, 2 at 2.80 and 2 at 2.81 Å). Si2 has 5 Mn at 2.30 to 2.71 Å and 4 Si at 2.48 to 2.75 Å. Si3 has 5 Mn (4 at 2.32 to 2.49 and 1 at 2.87 Å) and 7 Si at 2.53 to 2.87 Å. Si4 has 4 Mn at 2.32 to 2.44 Å and 4 Si (1 at 2.60, 1 at 2.75 and 2 at 2.76 Å). Si5 and Si7 have 5 Mn at 2.27 to 2.59 Å and 5 Si at 2.43 to 2.75 Å. Si6 has 5 Mn at 2.29 to 2.59 Å and 7 Si at 2.45 to 2.93 Å.", "Formation energy: −0.423 eV per atom, from antiferromagnetic γ-Mn (space group I4/mmm, not its usual form) and Si (space group Fd-3m).", "Magnetism: no moments.", "No state is clearly lower than this one, of those found from 11 collinear starts. With the full k-points, and relaxed only where that promised a gain, this state lies 0.2 meV per magnetic atom above parallel spins. That is within these runs' error, and here the simpler state is shown. The atoms that count as magnetic here are 2/5 of the Mn.", "Band gap (rev-vdW-DF2): none, so it is a metal. Its Fermi level lies less than 0.1 eV below a gap of about 0.8 eV, with 2 holes between them for every 82 atoms. The density of states at the Fermi level, averaged over about 0.1 eV, is 0.48 per eV per atom."]}, "run_times": {"this_calculation": ["The learned potential PET-OMat, first guess at the structure, which DFT may not use (82 atoms): 13 s on 4 vCPUs (AMD EPYC).", "VASP, rev-vdW-DF2 single point, 14 runs (82 atoms): from 17 min (49 k-points, light settings) to 7.7 h (49 k-points, spin-polarised, light settings) on 32 vCPUs (AMD EPYC), summing to 21 h.", "The learned potential PET-OMat, finite-difference Hessian to precondition DFT's relaxation, 2 runs (82 atoms): 15 to 30 s each on 4 vCPUs.", "VASP, rev-vdW-DF2 relaxation, 2 runs (82 atoms, 49 k-points, spin-polarised, 5 steps): 3.1 to 3.5 h each on 32 vCPUs (Intel Xeon).", "VASP, rev-vdW-DF2 single point with band energies (82 atoms, 49 k-points, bands at 35 k-points): 80 min on 32 vCPUs (AMD EPYC).", "Together these used 915 vCPU-hours."]}}